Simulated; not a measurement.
{"formula": "NaHoNiWO6", "space_group": "P2_1", "property": "Bader charges", "method": {"name": "r²SCAN+U (U = 2.4 eV on Ni and 3 eV on W), with Bader's analysis of the density", "program": "our DFT code", "known_error": "In our tests on ten compounds of lanthanides with 4f in the core, our DFT code's charge on the lanthanide was 0.03 to 0.08 e higher than VASP's, and no other element's differed by more."}, "notes": ["Sites are numbered by element in the order of the structure's list, and are given only where an element's atoms differ by 0.05 e or more.", "A Bader charge is not an oxidation state: in a salt it's usually smaller, and in an alloy it also counts how the atoms share the space.", "Our own script averages the atoms' charges, and gives any maximum of the density on a bond between two like atoms of a non-metal or metalloid to those atoms.", "The values leave out spin–orbit coupling.", "The remaining notes are on the crystal's structure and ground state.", "Ho is calculated as trivalent, with its 4f electrons held in the core, so their moment and levels are left out. Its PAW file is pslibrary's, regenerated with an added f projector that was set by agreement with VASP.", "In our tests on oxides of divalent Mn or Ni, the gap in r²SCAN with a U was mostly too narrow, by up to 1.8 eV.", "With spin–orbit coupling a gap in r²SCAN+U is usually too narrow, so it needn't be nearer the real one than the gap without.", "The ground state's values with spin–orbit coupling are our DFT code's without it, plus the changes that VASP finds in r²SCAN+U, since our DFT code can't add it with our PAW files that hold 4f electrons in the core.", "r²SCAN+U can choose the wrong magnetic order, or give one to a crystal that really has none."], "caution": "The crystal's structure or ground state is in some doubt; see the notes after the results.", "structure": {"cell": {"a": 5.298, "b": 5.492, "c": 7.731, "beta": 90.11}, "sites": [["Na", "2a", 0.2458, 0, 0.0016], ["Ho", "2a", 0.2659, 0.1056, 0.5007], ["Ni", "2a", 0.2498, 0.5445, 0.7497], ["W", "2a", 0.239, 0.5394, 0.2348], ["O", "2a", 0.0565, 0.2185, 0.779], ["O", "2a", 0.0762, 0.238, 0.2167], ["O", "2a", 0.1423, 0.5039, 0.4955], ["O", "2a", 0.3293, 0.5696, 0.0095], ["O", "2a", 0.4385, 0.8193, 0.3155], ["O", "2a", 0.4649, 0.845, 0.6854]], "relaxed_in": "r²SCAN+U (U = 2.4 eV on Ni and 3 eV on W)", "starting_structure": "a calculated one from the Open Quantum Materials Database"}, "values": {"mean_charges_e": {"Na": 0.89, "Ho": 2.22, "Ni": 1.38, "W": 3.16, "O": -1.27}, "charges_of_unlike_sites_e": {"O1": -1.23, "O2": -1.24, "O3": -1.35, "O4": -1.19, "O5": -1.31, "O6": -1.32}, "mean_basin_volumes_Å3": {"Na": 7.8, "Ho": 12.3, "Ni": 8.8, "W": 8.6, "O": 12.5}}, "ground_state": {"method": "r²SCAN+U", "program": "our DFT code", "energy_above_hull_meV_per_atom": 8, "magnetic_order_without_4f_moments": "antiferromagnetic"}, "notes_on_the_results": {"notes": ["The remaining notes are on the crystal's structure and ground state.", "The ground state's band edges weren't searched for again with spin–orbit coupling, so its gap with that may be too wide."]}, "run_times": {"this_property": ["Our DFT code, r²SCAN+U single point with Bader charges (40 atoms, 96 k-points, spin-polarised): 2.3 min on 16 vCPUs (AMD EPYC)."]}}